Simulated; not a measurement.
{"series": "Substitutional S at the perfect 60° dislocation (glide set) in diamond-cubic elements", "what_changes": "the host", "about": "These values are gathered from the members' own records, and the series may have further members that aren't given here. A pair of members is compared in the methods that have both. The methods disagree on it if two put it in opposite orders, each by more than any stated margin, and it's otherwise too close to tell if one is within that margin. Signs are counted likewise. A percentage is null where the mean size is within the margin. Agreement between methods doesn't show that they're right.", "quantities": [{"quantity": "the binding energy at the best place found, with the Fermi level at mid-gap unless a note says otherwise, in eV (positive for attraction)", "methods_and_checks": ["Plane-wave PAW DFT, on periodic arrays of dislocations 1 to 4 nm apart. r²SCAN relaxed the structures, and the other methods are single points. This kind of calculation missed its small check against measurements. In Si, r²SCAN binds neutral O 44% and neutral B 90% more strongly than measured, and neutral Au 53% more weakly, though measurements average over sites. A weaker check of sites, mostly against images of nitride alloys, passed with 9 of 10: in eight cases in GaN, AlN and diamond (four from one experiment) r²SCAN puts the solute on the observed side of the core, as its size alone would, and in GaN it picks the dislocation that gathers more Al, but not the one that gathers more Mg. Binding energies in other hosts, and the charge levels, are unchecked."], "members": [{"member": "diamond", "note": "Its charge is 0 at the core and +1 in the perfect crystal.", "r²SCAN": 5.61, "HSE06": 5.43, "dielectric-dependent r²SCAN hybrid": 5.52}, {"member": "Si", "note": "Its charge is 0 at the core and +1 in the perfect crystal. In r²SCAN the clean cell would itself take up charge at that Fermi level, so the neutral line isn't the true reference there.", "r²SCAN": 1.76, "HSE06": 1.74, "dielectric-dependent r²SCAN hybrid": 1.81}], "agreement": {"margin": 0.03, "all methods": {"on_each_member's_sign": {"agree": 2, "disagree": 0}, "on_each_pair's_order": {"agree": 1, "disagree": 0}}, "HSE06 against r²SCAN": {"on_each_member's_sign": {"agree": 2, "disagree": 0}, "on_each_pair's_order": {"agree": 1, "disagree": 0}, "mean_difference": -0.1, "mean_absolute_difference_as_percent_of_the_mean_size": 2.7, "mean_absolute_difference_in_changes_between_members_as_percent_of_their_mean_size": 4.2}, "dielectric-dependent r²SCAN hybrid against r²SCAN": {"on_each_member's_sign": {"agree": 2, "disagree": 0}, "on_each_pair's_order": {"agree": 1, "disagree": 0}, "mean_difference": -0.02, "mean_absolute_difference_as_percent_of_the_mean_size": 1.9, "mean_absolute_difference_in_changes_between_members_as_percent_of_their_mean_size": 3.6}}}]}